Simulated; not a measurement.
{"formula": "CrSe3", "space_group": "P2_1/m", "property": "band gap", "method": {"name": "HSE06, without phonons or spin–orbit coupling", "program": "dft", "known_error": "In our tests on 44 magnetic insulators of 3d metals, HSE06 missed the measured gap, mostly an edge of absorption, by 0.7 eV on average, and was usually too wide."}, "notes": ["Whether the gap is direct is judged in the zone of the magnetic cell, which is twice as large as the crystal's primitive cell and folds its bands.", "HSE06 can open a false gap in a magnetic chalcogenide, pnictide or intermetallic compound of V, Cr, Fe, Co or Ni that is really a metal, or make a real gap far too wide: in one of our tests three times the measured one.", "The remaining notes are on the crystal's structure and ground state.", "r²SCAN+rVV10 can choose the wrong magnetic order, or give one to a crystal that really has none."], "caution": "The crystal's structure or ground state is in some doubt; see the notes after the results.", "structure": {"cell": {"a": 6.919, "b": 3.477, "c": 7.61, "beta": 96.18}, "sites": [["Cr", "2e", 0.2029, 0.25, 0.1419], ["Se", "2e", 0.5377, 0.25, 0.7392], ["Se", "2e", 0.8369, 0.25, 0.0944], ["Se", "2e", 0.8294, 0.25, 0.6175]], "relaxed_in": "r²SCAN+rVV10", "starting_structure": "a calculated one from the Open Quantum Materials Database"}, "values": {"band_gap_eV": 0.34, "gap_type": "indirect", "least_direct_gap_eV": 0.59}, "ground_state": {"method": "r²SCAN+rVV10", "program": "dft", "energy_above_hull_meV_per_atom": 106, "band_gap_eV": 0.05, "magnetic_order": "antiferromagnetic", "kind_of_order_is_decided_in_this_method": false}, "notes_on_the_results": {"notes": ["The remaining notes are on the crystal's structure and ground state.", "The crystal's relaxation moved far from the starting structure.", "Another structure of this formula, one built by analogy with a form of CrTe₃, in space group P2_1/c, lies 102 meV per atom below the crystal.", "The magnetic order is undecided, since the lowest states are too close to rank with confidence.", "Calculated moments can open a gap as narrow as this crystal's in one that is really a metal, as r²SCAN's do in TaSe₂, though a real gap may also be wider."]}, "run_times": {"this_property": ["HSE06 single point with band energies, 5 runs (16 atoms, 18 k-points, spin-polarised): from 47 s (bands at 5 k-points) to 57 s (bands at 6 k-points) on 16 vCPUs, summing to 4.2 min.", "PBEsol+U single point, 2 runs (16 atoms, 15 k-points, spin-polarised): 10 to 13 s each on 4 vCPUs (Intel Xeon).", "PBEsol+U search for the lowest filling of the orbitals (16 atoms, 15 k-points, spin-polarised, light settings): 32 s on 4 vCPUs (Intel Xeon).", "Together these used 71 vCPU-minutes."]}}